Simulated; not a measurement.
{"formula": "LaCu0.5Al0.5O3", "space_group": "R-3c", "property": "random alloy", "of": {"alloy": "LaCu1-xAlxO3", "x": 0.5}, "method": {"name": "r²SCAN on a special quasirandom cell of 80 atoms, at 0 K and without the entropy of mixing; the gap is HSE06's without spin–orbit coupling, from that cell's highest filled level to its lowest empty one", "program": "The DFT code, and icet 4.0 for the arrangement", "known_error": "In our tests on nine magnetic oxides of copper, HSE06's gap was always wider than the measured one, by 1.4 eV on average."}, "notes": ["The gap is that of one small arrangement, whose outermost levels may lie on a few atoms, so it can differ in a larger cell.", "Without a U, r²SCAN's gap in a compound with moments on an open d shell can be several times too narrow, or missing.", "HSE06 can hold up the moments of an open d shell, and open a false gap in a compound that is really a metal, or make a real gap far too wide.", "r²SCAN can choose the wrong magnetic order for an end member, or give one to a crystal that really has none.", "The distances are means over each shared site's 6 nearest atoms.", "The formation energy is relative to double hcp La, fcc Al, fcc Cu and O₂ molecules."], "structure": {"cell": {"a": 5.436, "c": 13.173}, "sites": [["La", "6a", 0, 0, 0.25], [{"Cu": 0.5, "Al": 0.5}, "6b", 0, 0, 0], ["O", "18e", 0.4556, 0, 0.25]], "relaxed_in": "r²SCAN", "starting_structure": "one between the relaxed LaCuO3 and LaAlO3, both begun in the structure of LaCuO3, which is a measured one from the Crystallography Open Database"}, "values": {"band_gap_eV": 2.04, "mixing_energy_meV_per_atom": 25.2, "interaction_parameter_eV_per_shared_site": 0.504, "formation_energy_eV_per_atom": -2.916, "net_spin_moment_μB_per_atom": 0.0, "mean_sizes_of_spin_moments_in_atomic_spheres_μB": {"Cu": 0.86, "O": 0.06}, "density_g_per_cm3": 6.86, "volume_Å3_per_atom": 11.24, "volume_above_vegards_law_percent": 0.4, "mean_nearest_neighbour_distances_Å": {"Cu–O": 1.96, "Al–O": 1.91}}, "ground_state": {"method": "r²SCAN", "program": "dft", "energy_above_hull_meV_per_atom": 25}, "notes_on_the_results": {"notes": ["The cell's spins were started in the antiferromagnetic order that was found for LaCuO3. No other start was tried, so a lower state may exist, and a real alloy's spins may be disordered. The mixing energy is taken from each end member's own lowest state, which for LaAlO3 has no moments.", "The structure is the supercell's average, in LaCuO3's symmetry, and the atoms lie up to 0.11 Å from its sites. A learned potential took the relaxation's first steps, and DFT finished it."]}, "run_times": {"this_property": ["r²SCAN single point, 9 runs: from 8 s (10 atoms, 108 k-points, spin-polarised) to 42 s (20 atoms, 108 k-points, spin-polarised, light settings) on 4 vCPUs (AMD EPYC), summing to 2.2 min.", "r²SCAN single point, 3 runs (20 atoms, 108 k-points, spin-polarised, light settings): 10 to 15 s each on 16 vCPUs (AMD EPYC), summing to 36 s.", "r²SCAN relaxation, 4 runs (10 atoms): from 6 s (196 k-points, spin-polarised, 5 steps) to 10 s (7×7×7 k-mesh, spin-polarised, 5 steps) on 16 vCPUs (AMD EPYC), summing to 30 s.", "r²SCAN single point with band energies, 2 runs (10 atoms, 7×7×7 k-mesh, spin-polarised): 7 s (bands at 25 k-points) and 9 s (bands at 177 k-points) on 16 vCPUs (AMD EPYC).", "The learned potential PET-MAD, first guess at the structure, which DFT may not use (10 atoms): 9 s on 4 vCPUs (AMD EPYC).", "r²SCAN single point, 3 runs (10 atoms): from 4 s (108 k-points, spin-polarised) to 13 s (7×7×7 k-mesh) on 4 vCPUs (Intel Xeon), summing to 21 s.", "r²SCAN single point, 2 runs (spin-polarised): 79 s (40 atoms, 84 k-points) and 5.0 min (80 atoms, 48 k-points) on 16 vCPUs (Intel Xeon).", "r²SCAN relaxation, 2 runs (10 atoms): 17 s (4×4×4 k-mesh, 5 steps) and 21 s (108 k-points, 7 steps) on 4 vCPUs (Intel Xeon).", "r²SCAN relaxation (80 atoms, 3×3×3 k-mesh, spin-polarised, 5 steps): 2.6 min on 16 vCPUs (AMD EPYC).", "r²SCAN single point with band energies, 2 runs (10 atoms, 108 k-points): 10 s (bands at 8 k-points) and 17 s (bands at 66 k-points) on 4 vCPUs (Intel Xeon).", "r²SCAN single point with band energies, 2 runs (40 atoms, 84 k-points, spin-polarised): 2.6 min (bands at 59 k-points) and 4.3 min (bands at 176 k-points) on 16 vCPUs (Intel Xeon).", "The learned potential PET-OMat, relaxations of the shaken end members, with the choice of their supercell (80 atoms): 74 s on 4 vCPUs (AMD EPYC).", "icet and the learned potential PET-OMat, search for a special quasirandom structure, and its relaxation to start DFT from (80 atoms): 2.4 min on 4 vCPUs (AMD EPYC).", "HSE06 single point with band energies (40 atoms, 16 k-points, bands at 2 k-points, spin-polarised): 5.7 min on 16 vCPUs (Intel Xeon).", "Together these used 6.6 vCPU-hours.", "Its runs, timed or not, include those on its pure end members."]}}